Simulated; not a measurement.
{"material": "amorphous As₁₆Se₇₈Te₆", "nominal_atomic_percent": {"As": 16.0, "Se": 78.0, "Te": 6.0}, "how_its_cells_were_made": "A learned potential (a NEP) cooled 6 melts of about 100 atoms (starting temperature 1200 K) at 0.7 K/ps, under 0.3 GPa, and another, PET-MAD, annealed them. VASP, in r²SCAN+rVV10 without spin, then relaxed each glass's atoms and volume at 0 K. The melts were cooled under a load, which was chosen to bring six trial glasses near their measured densities. So fast a quench leaves more disorder than a real glass has, and the composition may really crystallise or unmix.", "cell": "Number 5 of 5. One cell's values scatter about the glass's.", "atoms_in_the_cell": {"As": 16, "Se": 78, "Te": 6}, "structure": {"method": "A learned potential's quench, last relaxed in r²SCAN+rVV10 by our DFT code.", "cubic_cell_side_angstrom": 14.495, "positions_angstrom": {"As": [[9.48, 9.93, 4.44], [1.21, 11.01, 7.99], [8.69, 7.6, 2.29], [12.2, 8.64, 3.08], [0.14, 8.6, 0.26], [8.33, 6.52, 10.37], [7.08, 13.97, 14.01], [11.87, 10.49, 8.5], [6.52, 12.41, 3.2], [2.39, 7.89, 11.97], [9.86, 1.73, 0.71], [8.65, 9.85, 10.41], [0.98, 13.15, 1.71], [3.61, 13.75, 7.11], [5.28, 7.73, 3.3], [0.84, 1.71, 3.67]], "Se": [[10.02, 13.56, 8.85], [13.18, 11.94, 9.97], [13.63, 3.2, 6.24], [11.63, 13.0, 2.69], [0.81, 2.38, 10.56], [11.92, 14.29, 6.15], [5.47, 8.75, 13.26], [3.04, 6.14, 5.57], [6.37, 13.51, 10.2], [9.65, 5.71, 14.37], [11.5, 4.13, 6.29], [10.05, 9.7, 2.01], [13.38, 1.12, 7.36], [9.88, 4.27, 12.44], [0.34, 13.88, 12.56], [0.77, 6.51, 6.08], [13.16, 6.77, 0.47], [2.95, 11.81, 2.5], [3.88, 0.22, 4.95], [8.86, 12.91, 5.36], [11.92, 3.6, 9.64], [3.1, 3.84, 5.05], [9.13, 0.51, 13.22], [3.25, 7.48, 9.75], [1.29, 13.17, 6.93], [4.78, 4.28, 7.9], [8.86, 1.94, 6.24], [8.39, 0.34, 9.85], [7.78, 2.4, 1.72], [1.58, 1.49, 12.53], [13.72, 10.13, 1.95], [12.29, 7.02, 7.36], [11.9, 11.89, 13.86], [8.47, 8.25, 12.23], [1.71, 12.61, 13.95], [1.9, 0.85, 1.68], [6.4, 4.92, 6.33], [6.59, 9.9, 6.0], [5.87, 10.8, 12.26], [10.91, 9.09, 10.17], [4.82, 13.08, 1.67], [8.37, 5.23, 7.64], [6.36, 5.57, 2.82], [4.28, 9.59, 9.52], [3.47, 7.7, 1.66], [7.8, 11.77, 13.34], [6.76, 1.92, 5.24], [13.6, 8.83, 8.06], [3.06, 1.15, 8.53], [6.37, 5.48, 11.22], [10.48, 3.87, 4.15], [7.38, 8.27, 9.0], [13.29, 3.38, 11.49], [6.32, 5.19, 0.51], [3.64, 4.13, 12.71], [0.03, 7.82, 11.48], [9.27, 7.45, 4.61], [2.67, 9.69, 6.57], [2.63, 11.21, 9.95], [5.06, 11.11, 4.68], [5.61, 0.09, 12.14], [13.28, 13.37, 4.32], [13.76, 9.69, 12.75], [0.24, 7.66, 4.13], [9.0, 0.48, 2.55], [6.83, 9.13, 2.11], [13.02, 1.84, 2.8], [11.84, 10.09, 4.98], [1.63, 3.9, 3.14], [11.78, 5.31, 2.9], [13.08, 3.75, 1.51], [4.38, 3.77, 0.38], [6.28, 14.03, 5.21], [8.44, 2.9, 8.35], [3.92, 9.61, 0.43], [5.21, 2.08, 8.75], [11.48, 5.93, 9.36], [1.8, 5.65, 12.67]], "Te": [[11.2, 12.77, 11.41], [12.68, 14.06, 0.52], [8.03, 11.64, 7.38], [11.05, 7.66, 13.52], [7.6, 3.3, 11.95], [1.15, 10.13, 4.58]]}}, "density": {"method": "The volume that VASP's r²SCAN+rVV10 gave after the learned potential's quench.", "known_error": "It was about 4% under the measured density in 32 chalcogenide glasses and films.", "g_per_cm3": 4.43}, "thermal_conductivity": {"method": "Calculated by the harmonic theory of Allen and Feldman, in r²SCAN+rVV10 without spin, by our plane-wave PAW DFT code. That relaxed the cell's atoms again at its volume, to 0.003 eV/Å, and found its force constants by perturbation theory, at 300 eV and Γ. They were interpolated to 4×4×4 wavevectors, with the long-ranged forces of the Born charges. A mode's diffusivity sums its couplings to the others by the heat flux, and we gave that sum's delta function a Gaussian's standard deviation of 0.34 meV, which is four spacings of the lower half of the modes. The modes have Bose–Einstein statistics, and the structure is frozen at every temperature. Anharmonicity, the long free paths of sound waves, any electrons' heat and a film's interfaces are left out.", "known_error": "It usually reads low, and it failed its check on changes. For about 35 chalcogenide glasses and films at room temperature, it gave a median of about 0.75 of the measured value, and 0.6 to 1.15 for eight in ten. Most bulk selenides read about 0.7, as did Ge₂Sb₂Te₅, the best-measured film, while one laboratory's films and two Te-rich glasses mostly read high. It followed the changes among bulk Ge–Ga–Se glasses, but among like tellurides it did worse than assuming none. Other temperatures are unchecked, and many such glasses soften or crystallise below 600 K.", "at_300_k_w_per_m_k": 0.141, "along_x_y_and_z_at_300_k_w_per_m_k": [0.142, 0.142, 0.139], "by_temperature_w_per_m_k": {"100 K": 0.13, "150 K": 0.136, "200 K": 0.139, "250 K": 0.14, "300 K": 0.141, "400 K": 0.142, "500 K": 0.142, "600 K": 0.142}}, "dielectric_response": {"method": "Perturbation theory in r²SCAN+rVV10 by our DFT code, on one shifted k-point, with the ions' part from the harmonic modes at Γ. One soft mode can dominate that part in a cell.", "known_error": "These weren't checked against measurements, and defect levels in a quenched cell's gap can inflate them. In 99 chalcogenide cells the electronic constant was a median 6% above that of a method in VASP, and the static one 9%. In this cell, the program warned that the k-points may be too few for this response.", "electronic_dielectric_constant": 8.75, "static_dielectric_constant": 16.8, "mean_born_charges_e": {"As": 1.93, "Se": -0.5, "Te": 1.38}}, "notes_on_the_results": {"remarks": ["One melt gave no relaxation. The relaxation stalled."]}, "run_times": ["r²SCAN+rVV10 relaxation, perturbation theory with a field and Allen–Feldman sums in our DFT code (100 atoms): 1,169 s on 16 vCPUs (AMD EPYC)."]}